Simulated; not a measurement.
{"formula": "Cu2Ga2Se3S", "space_group": "C2", "property": "point defect", "of": {"defect": "Ga on Cu's site"}, "method": {"name": "HSE06 supercell at one k-point, with the atoms held where r²SCAN left them after a search in PBEsol, and corrected for its size", "program": "VASP 6.6.1, with our DFT code for the band gap and the permittivities, and pydefect 0.10.1 for the correction", "known_error": "This sort of defect wasn't checked systematically, but donors' levels deeper than 0.1 eV were 0.3 eV from measured ones on average, and anion vacancies' 0.5 eV."}, "notes": ["Charges from +2 to 0 were calculated, in a supercell of 48 atoms whose images lie 10.3 Å apart. There, at one mean-value k-point, away from Γ, VASP relaxed ten defect structures with PBEsol, and then, with r²SCAN, the best at each charge that the defect held. A relaxation stops, often at its first step in the second functional, once it is predicted to gain under 4 meV more in the first or 8 meV in the second, and that gain is counted. One that runs out of steps may have up to 50 meV left. The size correction (after Kumagai and Oba) uses a static permittivity of 11.0 to 11.8 by axis.", "Only the nearest neighbours are listed, so longer bonds may be left out.", "The remaining notes are on the crystal's structure and ground state.", "r²SCAN puts Cu's and Ag's filled d levels too high, so such a compound's gap is typically 0.6 to 1.1 eV too narrow, and can close."], "caution": "Some of these results are doubtful; see the notes after them.", "structure": {"cell": {"a": 12.236, "b": 5.542, "c": 5.526, "beta": 116.53}, "sites": [["Cu", "4c", 0.1177, 0, 0.8518], ["Ga", "4c", 0.1232, 0.4804, 0.3787], ["Se", "2a", 0, 0.7396, 0], ["Se", "4c", 0.2502, 0.735, 0.7568], ["S", "2b", 0, 0.2409, 0.5]], "relaxed_in": "r²SCAN", "starting_structure": "a calculated one from the Open Quantum Materials Database"}, "values": {"host_band_gap_eV": 1.54, "stable_charges": [2, 0], "further_charges_may_be_stable": true, "transition_levels": [{"charges": "+2/0", "above_valence_band_eV": 1.15, "below_conduction_band_eV": 0.39}]}, "ground_state": {"method": "r²SCAN", "program": "our DFT code", "energy_above_hull_meV_per_atom": 4, "magnetic_order": "none"}, "notes_on_the_results": {"notes": ["VASP then ran HSE06 on four of the defect's structures and on the perfect cell, with the atoms held. Those are the states that were stable in r²SCAN or might become so, and the hybrid hasn't tested any other charge. The valence-band top is the perfect cell's highest level, moved by r²SCAN's step from its k-point to the true top, and the gap of 1.5 eV is HSE06's by our DFT code.", "As the Fermi level rises through the gap, the defect's charge goes from +2 to 0. (+2/0) lies 1.15 eV above the valence-band top and 0.39 eV below the conduction-band bottom. It takes more than one electron at once (negative U), and there the charge +1 lies 0.16 eV higher. No negative state was found to be stable in the gap.", "Counting from the valence-band top, the study from r²SCAN's energies, in the same gap, has (+2/0) at 1.16 eV.", "At a charge of +2, it has 1 S at 2.34 Å and 3 Se at 2.42 Å, where Cu had 1 S at 2.27 Å and 3 Se at 2.42 Å. At a charge of 0, it has 1 S at 2.50 Å, 1 Cu at 2.59 Å, 2 Se at 2.62 to 2.66 Å and 2 Ga at 2.91 Å, where Cu had 1 S at 2.27 Å and 3 Se at 2.42 Å (of which 1 Se is now 3.73 Å away), and lies 1.5 Å off the site.", "No run was made at a negative charge, since the search stops where PBEsol shows no level of the defect's own for more electrons, so such a state isn't ruled out."]}, "run_times": {"this_property": ["Our DFT code, r²SCAN single point (8 atoms, 60 k-points): 14 s on 4 vCPUs (AMD EPYC).", "Our DFT code, HSE06 single point (8 atoms, 5×5×5 k-mesh): 1.7 min on 16 vCPUs (AMD EPYC).", "Our DFT code, r²SCAN single point with band energies (8 atoms, 135 k-points, bands at 4 k-points): 16 s on 4 vCPUs (AMD EPYC).", "Our DFT code, r²SCAN DFPT Γ-point phonons, permittivity and Born charges with their ground state (8 atoms, 245 k-points, further k-points of its own for the field's response): 2.4 min on 16 vCPUs (AMD EPYC).", "pydefect, finite-size charge corrections, 17 runs: 1 to 4 s each on 4 vCPUs (AMD EPYC), summing to 49 s.", "Its runs, timed or not, include those on the perfect crystal, and the semilocal search for the defect's structures."]}}